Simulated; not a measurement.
{"formula": "CaYMgZn", "space_group": "F-43m", "property": "orbital make-up of the electronic states", "method": {"name": "r²SCAN, with Löwdin's projections of the states", "program": "our DFT code", "known_error": "In our tests on 61 crystals, our DFT code and VASP agreed within 0.05 eV on a centre and 1 point on a share nine times in ten, but another choice of orbitals often changes a share by 10 to 60% of itself, and typically moves a centre by 0.1 eV, or by 0.3 for an early metal's d and 0.7 for a metal's p."}, "notes": ["Our DFT code projects the states on free atoms' orbitals, made orthogonal by Löwdin's method, and our own script averages over energy, so counts and shares are approximate.", "A shell's centre is the mean energy of the middle 80% of its filled states, over all its element's atoms, and its marks are the means around their 10% and 90% points. Its count includes its share of the bonds, so a formally empty shell has one too.", "In our tests against measurement (in arXiv:1505.05245 and arXiv:2007.11150), r²SCAN put the d states of Zn and Cd 1.6 to 3.2 eV too high.", "Energies are from the Fermi level, and states are counted down to −17 eV. A shell may have gaps between its marks, so its centre is a mean and needn't be a level. Weight in a distant band can pull a mark far out, and the centre too.", "Densities of states are of both spins, and are converged to about 5%, except beside narrow peaks and in dips. Those at the Fermi level are averaged over about 0.1 eV, so beside a steep edge they take in its tail.", "The rest of the states lies in shells that aren't named, such as most elements' outer s, or in no orbital, as between the atoms. Most metals' empty p shells aren't projected on, so their neighbours' counts and shares take in part of that weight.", "The empty d shell of Ca is projected on for the shares, and not for the counts.", "The d shells of Ca and Y are wide enough to take in part of the neighbours' states, so their weight in the filled states and at the Fermi level can be too high."], "structure": {"cell": {"a": 7.457}, "sites": [["Ca", "4a", 0, 0, 0], ["Y", "4b", 0.5, 0.5, 0.5], ["Mg", "4c", 0.25, 0.25, 0.25], ["Zn", "4d", 0.75, 0.75, 0.75]], "relaxed_in": "r²SCAN", "starting_structure": "a calculated one from the Alexandria database"}, "values": {"filled_shells": {"Y 4d": {"electrons_per_atom": 2.7, "centre_eV": -1.22, "lower_mark_eV": -3.4, "upper_mark_eV": -0.2}, "Zn 3d": {"electrons_per_atom": 10.0, "centre_eV": -6.92, "lower_mark_eV": -7.0, "upper_mark_eV": -6.9}}, "states_at_the_fermi_level_per_eV_per_atom": 0.74, "mean_states_per_eV_per_atom_in_ranges_from_the_fermi_level": {"−1.5 to 0 eV": 0.69, "−0.3 to 0 eV": 0.69, "0 to 0.3 eV": 0.59, "0 to 1.5 eV": 0.61}, "shares_at_the_fermi_level_percent": {"Y 4d": 45, "Ca 3d": 20, "the rest": 35}, "states_at_the_fermi_level_per_eV_per_atom_of_its_element": {"Ca 3d": 0.58, "Y 4d": 1.33, "Zn 3d": 0.01}}, "ground_state": {"method": "r²SCAN", "program": "our DFT code", "energy_above_hull_meV_per_atom": 96, "magnetic_order": "none"}, "notes_on_the_results": {"notes": ["Within 1.5 eV of the Fermi level the density of states, per eV and atom and averaged over about 0.1 eV, is highest (1.02) at −0.90 eV. It stays above half of that from −1.18 to +0.18 eV. Within 1.5 eV of the Fermi level it is lowest (0.33) at the lower end of that range."]}, "run_times": {"this_property": ["Our DFT code, r²SCAN single point with density of states, 2 runs (4 atoms, 8×8×8 k-mesh, 15×15×15 k-mesh for the density of states): 20 to 24 s each on 4 vCPUs (Intel Xeon).", "Of these, the runs added for the analysis of the shells (methods run: r²SCAN) used 80 vCPU-seconds.", "Of these, the runs added for the analysis of the Fermi level (methods run: r²SCAN) used 96 vCPU-seconds.", "A calculation may also rest on runs that weren't added for it."]}}